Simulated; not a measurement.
{"series": "Responses to fields and strains: Fluorite oxides with 1 uncompensated anion vacancy, in a cell of 32 formula units, as a (001) film at +2% strain", "what_changes": "the host", "about": "These values are gathered from the members' own records, and the series may have further members that aren't given here. A pair of members is compared in the methods that have both. The methods disagree on it if two put it in opposite orders, each by more than any stated margin, and it's otherwise too close to tell if one is within that margin. Signs are counted likewise. A percentage is null where the mean size is within the margin. Agreement between methods doesn't show that they're right.", "quantities": [{"quantity": "the polar phase's static permittivity normal to the film", "methods_and_checks": ["DFT, for one domain at 0 K, from structures that the learned potential PET-MAD proposed. Each functional has its own relaxations. Against measurements, the static permittivity of stress-free cells in r²SCAN+rVV10 had errors of −31 to +145% (8 values) in HfO2 and its alloys and −11 to +27% (6 values) in ZrO2 and its alloys."], "members": [{"member": "Hf0.5Zr0.5O2", "r²SCAN+rVV10": 25.7, "r²SCAN": 26.9, "PBEsol": 26.6, "LDA": 24.5}, {"member": "HfO2", "r²SCAN+rVV10": 23.1, "r²SCAN": 24.3, "PBEsol": 24.2, "LDA": 22.4}, {"member": "ZrO2", "r²SCAN+rVV10": 28.6, "r²SCAN": 29.8, "PBEsol": 29.4, "LDA": 26.9}], "agreement": {"margin": 0.3, "all methods": {"on_each_member's_sign": {"agree": 3, "disagree": 0}, "on_each_pair's_order": {"agree": 3, "disagree": 0}}, "r²SCAN against r²SCAN+rVV10": {"on_each_member's_sign": {"agree": 3, "disagree": 0}, "on_each_pair's_order": {"agree": 3, "disagree": 0}, "mean_difference": 1.2, "mean_absolute_difference_as_percent_of_the_mean_size": 4.7, "mean_absolute_difference_in_changes_between_members_as_percent_of_their_mean_size": 0.0}, "PBEsol against r²SCAN+rVV10": {"on_each_member's_sign": {"agree": 3, "disagree": 0}, "on_each_pair's_order": {"agree": 3, "disagree": 0}, "mean_difference": 0.933, "mean_absolute_difference_as_percent_of_the_mean_size": 3.6, "mean_absolute_difference_in_changes_between_members_as_percent_of_their_mean_size": 5.5}, "LDA against r²SCAN+rVV10": {"on_each_member's_sign": {"agree": 3, "disagree": 0}, "on_each_pair's_order": {"agree": 3, "disagree": 0}, "mean_difference": -1.2, "mean_absolute_difference_as_percent_of_the_mean_size": 4.7, "mean_absolute_difference_in_changes_between_members_as_percent_of_their_mean_size": 18.2}}}, {"quantity": "the polar phase's e33, in C/m²", "methods_and_checks": ["DFT, for one domain at 0 K, from structures that the learned potential PET-MAD proposed. Each functional has its own relaxations. Signs are for an axis along the polarisation, as counted from the fluorite structure. This quantity wasn't checked against measurements in HfO2 or ZrO2."], "members": [{"member": "Hf0.5Zr0.5O2", "r²SCAN+rVV10": -2.32, "r²SCAN": -2.24, "PBEsol": -2.23, "LDA": -2.36}, {"member": "HfO2", "r²SCAN+rVV10": -2.13, "r²SCAN": -2.09, "PBEsol": -2.07, "LDA": -2.15}, {"member": "ZrO2", "r²SCAN+rVV10": -2.46, "r²SCAN": -2.3, "PBEsol": -2.35, "LDA": -2.54}], "agreement": {"margin": 0.015, "all methods": {"on_each_member's_sign": {"agree": 3, "disagree": 0}, "on_each_pair's_order": {"agree": 3, "disagree": 0}}, "r²SCAN against r²SCAN+rVV10": {"on_each_member's_sign": {"agree": 3, "disagree": 0}, "on_each_pair's_order": {"agree": 3, "disagree": 0}, "mean_difference": 0.0933, "mean_absolute_difference_as_percent_of_the_mean_size": 4.1, "mean_absolute_difference_in_changes_between_members_as_percent_of_their_mean_size": 36.4}, "PBEsol against r²SCAN+rVV10": {"on_each_member's_sign": {"agree": 3, "disagree": 0}, "on_each_pair's_order": {"agree": 3, "disagree": 0}, "mean_difference": 0.0867, "mean_absolute_difference_as_percent_of_the_mean_size": 3.8, "mean_absolute_difference_in_changes_between_members_as_percent_of_their_mean_size": 15.2}, "LDA against r²SCAN+rVV10": {"on_each_member's_sign": {"agree": 3, "disagree": 0}, "on_each_pair's_order": {"agree": 3, "disagree": 0}, "mean_difference": -0.0467, "mean_absolute_difference_as_percent_of_the_mean_size": 2.0, "mean_absolute_difference_in_changes_between_members_as_percent_of_their_mean_size": 18.2}}}, {"quantity": "the polar phase's d33 with its plane clamped, in pm/V", "methods_and_checks": ["DFT, for one domain at 0 K, from structures that the learned potential PET-MAD proposed. Each functional has its own relaxations. Signs are for an axis along the polarisation, as counted from the fluorite structure. This quantity wasn't checked against measurements in HfO2 or ZrO2."], "members": [{"member": "Hf0.5Zr0.5O2", "r²SCAN+rVV10": -6.89, "r²SCAN": -6.57, "PBEsol": -6.91, "LDA": -7.23}, {"member": "HfO2", "r²SCAN+rVV10": -6.0, "r²SCAN": -5.86, "PBEsol": -6.12, "LDA": -6.21}, {"member": "ZrO2", "r²SCAN+rVV10": -7.63, "r²SCAN": -6.99, "PBEsol": -7.56, "LDA": -8.12}], "agreement": {"margin": 0.05, "all methods": {"on_each_member's_sign": {"agree": 3, "disagree": 0}, "on_each_pair's_order": {"agree": 3, "disagree": 0}}, "r²SCAN against r²SCAN+rVV10": {"on_each_member's_sign": {"agree": 3, "disagree": 0}, "on_each_pair's_order": {"agree": 3, "disagree": 0}, "mean_difference": 0.367, "mean_absolute_difference_as_percent_of_the_mean_size": 5.4, "mean_absolute_difference_in_changes_between_members_as_percent_of_their_mean_size": 30.7}, "PBEsol against r²SCAN+rVV10": {"on_each_member's_sign": {"agree": 3, "disagree": 0}, "on_each_pair's_order": {"agree": 3, "disagree": 0}, "mean_difference": -0.0233, "mean_absolute_difference_as_percent_of_the_mean_size": 1.0, "mean_absolute_difference_in_changes_between_members_as_percent_of_their_mean_size": 11.7}, "LDA against r²SCAN+rVV10": {"on_each_member's_sign": {"agree": 3, "disagree": 0}, "on_each_pair's_order": {"agree": 3, "disagree": 0}, "mean_difference": -0.347, "mean_absolute_difference_as_percent_of_the_mean_size": 5.1, "mean_absolute_difference_in_changes_between_members_as_percent_of_their_mean_size": 17.2}}}, {"quantity": "the monoclinic phase's static permittivity normal to the film, with its long axis (when stress-free) in the film's plane and its twofold axis in the film's plane", "methods_and_checks": ["DFT, for one domain at 0 K, from structures that the learned potential PET-MAD proposed. Each functional has its own relaxations. Against measurements, the static permittivity of stress-free cells in r²SCAN+rVV10 had errors of −31 to +145% (8 values) in HfO2 and its alloys and −11 to +27% (6 values) in ZrO2 and its alloys."], "members": [{"member": "Hf0.5Zr0.5O2", "r²SCAN+rVV10": 21.0, "r²SCAN": 21.4, "PBEsol": 22.2, "LDA": 21.2}, {"member": "HfO2", "r²SCAN+rVV10": 19.8, "r²SCAN": 20.2, "PBEsol": 21.0, "LDA": 20.2}, {"member": "ZrO2", "r²SCAN+rVV10": 22.2, "r²SCAN": 22.7, "PBEsol": 23.4, "LDA": 22.1}], "agreement": {"margin": 0.2, "all methods": {"on_each_member's_sign": {"agree": 3, "disagree": 0}, "on_each_pair's_order": {"agree": 3, "disagree": 0}}, "r²SCAN against r²SCAN+rVV10": {"on_each_member's_sign": {"agree": 3, "disagree": 0}, "on_each_pair's_order": {"agree": 3, "disagree": 0}, "mean_difference": 0.433, "mean_absolute_difference_as_percent_of_the_mean_size": 2.1, "mean_absolute_difference_in_changes_between_members_as_percent_of_their_mean_size": 4.2}, "PBEsol against r²SCAN+rVV10": {"on_each_member's_sign": {"agree": 3, "disagree": 0}, "on_each_pair's_order": {"agree": 3, "disagree": 0}, "mean_difference": 1.2, "mean_absolute_difference_as_percent_of_the_mean_size": 5.7, "mean_absolute_difference_in_changes_between_members_as_percent_of_their_mean_size": 0.0}, "LDA against r²SCAN+rVV10": {"on_each_member's_sign": {"agree": 3, "disagree": 0}, "on_each_pair's_order": {"agree": 3, "disagree": 0}, "mean_difference": 0.167, "mean_absolute_difference_as_percent_of_the_mean_size": 1.1, "mean_absolute_difference_in_changes_between_members_as_percent_of_their_mean_size": 20.8}}}]}